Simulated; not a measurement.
{"formula": "Sr2Zn4AlSi3", "space_group": "P-4m2", "property": "electric field gradients and quadrupole couplings", "method": {"name": "r²SCAN", "program": "dft", "known_error": "In our tests on 74 crystals, 83 quadrupole couplings of various elements lay typically 10% from the measured ones, and within 25% four times in five, though small ones can be far off."}, "notes": ["The gradients are for atoms at rest. Vzz is the tensor's principal value of largest size. A coupling is the size of eQVzz/h, for the isotope's tabulated quadrupole moment Q (Stone, IAEA, INDC(NDS)-0833, 2021). A site's number counts its element's sites in the structure's order."], "caution": "Some of these results are doubtful; see the notes after them.", "values": {"sites": {"Sr": {"Vzz_1e21_V_per_m2": 2.72, "asymmetry": 0.61, "isotope": "87Sr", "quadrupole_coupling_size_MHz": 20.0, "highest_NQR_line_MHz": 3.24}, "Zn1": {"Vzz_1e21_V_per_m2": -2.6, "asymmetry": 0.0, "isotope": "67Zn", "quadrupole_coupling_size_MHz": 7.66, "highest_NQR_line_MHz": 2.3}, "Zn2": {"Vzz_1e21_V_per_m2": -3.03, "asymmetry": 0.0, "isotope": "67Zn", "quadrupole_coupling_size_MHz": 8.93, "highest_NQR_line_MHz": 2.68}, "Zn3": {"Vzz_1e21_V_per_m2": 2.58, "asymmetry": 0.88, "isotope": "67Zn", "quadrupole_coupling_size_MHz": 7.62, "highest_NQR_line_MHz": 2.05}, "Al": {"Vzz_1e21_V_per_m2": -3.59, "asymmetry": 0.0, "Vzz_axis": "along c", "isotope": "27Al", "quadrupole_coupling_size_MHz": 12.7, "highest_NQR_line_MHz": 3.81}, "Si1": {"Vzz_1e21_V_per_m2": -3.41, "asymmetry": 0.0}, "Si2": {"Vzz_1e21_V_per_m2": 0.43, "asymmetry": 0.51}}}, "structure": {"cell": {"a": 4.236, "c": 10.713}, "sites": [["Sr", "2g", 0, 0.5, 0.2431], ["Zn", "1a", 0, 0, 0], ["Zn", "1b", 0.5, 0.5, 0], ["Zn", "2g", 0, 0.5, 0.6387], ["Al", "1c", 0.5, 0.5, 0.5], ["Si", "1d", 0, 0, 0.5], ["Si", "2g", 0, 0.5, 0.8683]], "relaxed_in": "r²SCAN", "starting_structure": "a calculated one from the Alexandria database"}, "ground_state": {"method": "r²SCAN", "program": "dft", "energy_above_hull_meV_per_atom": 17, "magnetic_order": "none"}, "notes_on_the_results": {"notes": ["By Löwdin's projections, Al's p orbital along the axis of Vzz holds 1.09 electrons, and the two across it 0.72 each on average. These counts move charge from anions to cations, so they compare only between sites with like neighbours, and to about 0.03 electron. In our tests such counts followed large changes of a gradient, but not always those of about 10%.", "At Sr, Zn1, Zn2, Zn3, Si1 and Si2, a coarser mesh of k-points may change the gradient by up to a quarter, or by 0.04 × 10²¹ V/m² where it is small.", "Where the asymmetry is near 1, Vzz's sign and axis say little."]}, "run_times": {"this_property": ["r²SCAN single point with electric field gradients (10 atoms, 2,000 k-points): 19 s on 16 vCPUs (AMD EPYC).", "r²SCAN single point with electric field gradients (10 atoms, 968 k-points): 32 s on 4 vCPUs (AMD EPYC).", "r²SCAN single point (10 atoms, 432 k-points): 23 s on 4 vCPUs (AMD EPYC).", "Together these used 8.7 vCPU-minutes."]}}